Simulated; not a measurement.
{"material": "amorphous Al₇₆Hf₁₂Si₁₂ oxide", "nominal_atomic_percent": {"Al": 29.01, "Hf": 4.58, "O": 61.83, "Si": 4.58}, "how_its_cells_were_made": "The learned potential PET-MAD-S 1.6 cooled 6 melts of about 99 atoms (starting temperature 3100 to 3700 K) at 68 to 81 K/ps, with its pressure corrected to DFT's, to 45% of their starting temperature, and then to 300 K in a few ps. VASP, in r²SCAN+rVV10 without spin, then relaxed each glass's atoms and volume at 0 K. Springs kept the hot anions from pairing. So fast a quench leaves more disorder than a real glass has, and the composition may really crystallise or unmix.", "cell": "Number 5 of 6. One cell's values scatter about the glass's.", "atoms_in_the_cell": {"Al": 28, "Hf": 4, "O": 60, "Si": 5}, "structure": {"method": "A learned potential's quench, last relaxed in r²SCAN+rVV10 by our DFT code.", "cubic_cell_side_angstrom": 10.246, "positions_angstrom": {"Al": [[2.44, 2.79, 4.09], [0.14, 10.11, 3.22], [1.78, 7.77, 2.0], [4.77, 9.99, 9.42], [5.96, 4.56, 2.08], [7.58, 5.39, 4.66], [2.26, 7.55, 8.67], [7.62, 7.08, 1.15], [7.38, 5.4, 7.68], [0.05, 8.88, 0.2], [8.71, 4.69, 1.5], [2.33, 4.05, 8.75], [5.08, 5.9, 5.27], [9.53, 7.29, 3.7], [9.67, 3.12, 3.81], [9.32, 3.74, 8.64], [7.81, 1.75, 2.69], [10.13, 6.42, 9.85], [3.33, 3.93, 1.74], [8.33, 8.7, 5.45], [3.66, 8.19, 5.95], [2.15, 5.86, 4.39], [3.17, 1.12, 6.65], [0.1, 6.57, 6.75], [5.55, 1.47, 1.23], [0.12, 4.0, 6.22], [0.83, 9.43, 6.04], [6.25, 2.64, 8.63]], "Hf": [[5.28, 0.44, 4.59], [8.13, 1.31, 6.38], [0.83, 2.47, 1.07], [4.7, 6.11, 9.7]], "O": [[2.78, 4.47, 3.45], [2.95, 5.75, 8.72], [0.87, 2.92, 4.88], [0.78, 9.26, 1.79], [1.07, 6.9, 3.37], [2.23, 3.83, 0.3], [5.69, 2.41, 6.88], [10.17, 3.91, 2.25], [7.5, 3.93, 8.65], [7.41, 1.22, 0.95], [6.12, 1.26, 2.98], [6.1, 7.9, 1.33], [5.31, 1.59, 9.7], [4.73, 10.05, 1.02], [6.6, 5.26, 6.14], [10.11, 7.87, 5.61], [3.46, 7.91, 1.93], [8.93, 7.65, 0.07], [9.21, 2.83, 6.97], [9.37, 10.09, 6.28], [6.01, 9.31, 8.43], [3.93, 7.97, 9.36], [6.01, 5.32, 3.73], [9.05, 9.05, 3.64], [0.78, 3.94, 8.03], [6.99, 5.43, 0.86], [1.14, 5.47, 5.81], [7.81, 7.99, 7.01], [5.21, 7.49, 6.5], [9.35, 2.46, 9.99], [7.99, 7.08, 4.61], [7.6, 3.54, 2.35], [1.21, 7.13, 0.48], [9.75, 1.42, 2.53], [3.46, 0.32, 8.4], [5.01, 4.2, 8.53], [1.32, 10.03, 4.48], [3.57, 6.86, 4.77], [6.43, 6.63, 8.61], [9.1, 5.41, 7.28], [7.58, 1.34, 8.47], [1.52, 1.41, 9.79], [3.63, 1.9, 5.04], [2.34, 2.27, 2.39], [9.1, 4.52, 4.74], [3.98, 9.9, 5.95], [8.33, 2.0, 4.44], [2.17, 8.2, 6.88], [1.47, 0.6, 7.12], [8.81, 6.35, 2.31], [9.31, 10.15, 9.9], [3.14, 2.83, 7.55], [9.5, 4.88, 10.12], [4.38, 5.36, 1.25], [4.1, 4.6, 5.93], [4.92, 3.08, 1.74], [6.91, 10.07, 5.47], [5.05, 9.1, 3.52], [1.41, 9.13, 9.25], [0.59, 6.92, 8.36]], "Si": [[8.39, 1.15, 9.87], [4.53, 3.59, 7.06], [6.35, 8.0, 7.62], [1.86, 0.33, 8.71], [4.84, 8.68, 1.98]]}}, "density": {"method": "The volume that VASP's r²SCAN+rVV10 gave after the learned potential's quench.", "known_error": "It was 4% from the measured density (root mean square) in 45 oxide glasses and dense films.", "g_per_cm3": 3.97}, "thermal_conductivity": {"method": "Calculated by the harmonic theory of Allen and Feldman, in r²SCAN+rVV10 without spin, by our plane-wave PAW DFT code. That relaxed the cell's atoms again at its volume, to 0.003 eV/Å, and found its force constants by perturbation theory, at 500 eV and Γ. They were interpolated to 4×4×4 wavevectors, with the long-ranged forces of the Born charges. A mode's diffusivity sums its couplings to the others by the heat flux, and we gave that sum's delta function a Gaussian's standard deviation of 1.5 meV, which is four spacings of the lower half of the modes. The modes have Bose–Einstein statistics, and the structure is frozen at every temperature. Anharmonicity, the long free paths of sound waves, any electrons' heat and a film's interfaces are left out.", "known_error": "It usually reads low, and it failed its check on films. For about 55 bulk oxide glasses at room temperature, it gave a median 0.8 of the measured value, and 0.65 to 1.1 for eight in ten. About a quarter of those were measured as diffusivities, which we multiplied by our own heat capacities. For 19 oxide and nitride films the median was 0.8 too, but that range was 0.5 to 1.6, and it predicted the changes between one laboratory's films no better than assuming none. In–Zn and In–Ga–Zn oxides read 0.45 to 0.75, and no oxide of Hf or Zr could be checked. Other temperatures are nearly unchecked, and the cold values can be much lower still, as Si₃N₄'s was at 100 K.", "at_300_k_w_per_m_k": 1.2, "along_x_y_and_z_at_300_k_w_per_m_k": [1.25, 1.16, 1.17], "by_temperature_w_per_m_k": {"100 K": 0.465, "150 K": 0.727, "200 K": 0.931, "250 K": 1.08, "300 K": 1.2, "400 K": 1.34, "500 K": 1.43, "600 K": 1.48}}, "dielectric_response": {"method": "Perturbation theory in r²SCAN+rVV10 by our DFT code, on a shifted 2×2×2 mesh, with the ions' part from the harmonic modes at Γ. One soft mode can dominate that part in a cell.", "known_error": "These weren't themselves checked against measurements. In 356 oxide cells both constants were a median 2% above those of a method in VASP, whose static constant erred by about 25% against measured oxides. That one was 1.6 to 1.8 times too high for five of nine films with much La or Zr, and only 0.4 to 0.6 of the four highest measured constants, those of Nb₂O₅, SrTa₂O₆, LaLuO₃ and a bismuth borate.", "electronic_dielectric_constant": 2.95, "static_dielectric_constant": 10.4, "mean_born_charges_e": {"Al": 2.85, "Hf": 4.53, "O": -1.91, "Si": 3.28}}, "run_times": ["r²SCAN+rVV10 relaxation, perturbation theory with a field and Allen–Feldman sums in our DFT code (97 atoms): 402 s on 16 vCPUs (AMD EPYC)."]}